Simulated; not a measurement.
{"formula": "Ni2CoTe3", "space_group": "P2_1/m", "property": "band gap", "method": {"name": "HSE06, without phonons or spin–orbit coupling", "program": "dft", "known_error": "In our tests HSE06 left no gap in two magnets that are measured to have one of about 1 eV or more."}, "notes": ["The calculation keeps the crystal's symmetry, so it could miss a gap that needs orbitals or charges to order, or atoms to pair.", "The remaining notes are on the crystal's structure and ground state.", "r²SCAN+rVV10 can give a metal moments that are too large, or that the real one lacks, and can choose the wrong order."], "structure": {"cell": {"a": 7.295, "b": 3.675, "c": 9.727, "beta": 106.89}, "sites": [["Ni", "2e", 0.0458, 0.25, 0.43], ["Ni", "2e", 0.5952, 0.25, 0.089], ["Co", "2e", 0.2125, 0.25, 0.7081], ["Te", "2e", 0.5746, 0.25, 0.8269], ["Te", "2e", 0.722, 0.25, 0.4854], ["Te", "2e", 0.9491, 0.25, 0.1686]], "relaxed_in": "r²SCAN+rVV10", "starting_structure": "a calculated one from the Alexandria database"}, "values": {"band_gap_eV": 0.0}, "ground_state": {"method": "r²SCAN+rVV10", "program": "dft", "energy_above_hull_meV_per_atom": 88, "band_gap_eV": 0.0, "band_gap_with_spin_orbit_eV": 0.0, "magnetic_order": "ferromagnetic"}, "notes_on_the_results": {"notes": ["Neither spin has a gap at the Fermi level in HSE06."]}, "run_times": {"this_property": ["HSE06 single point with band energies, 2 runs (12 atoms, 70 k-points, bands at 13 k-points, spin-polarised): 2.6 to 3.1 min each on 16 vCPUs (AMD EPYC).", "PBEsol+U single point, 2 runs (12 atoms, 12 k-points, spin-polarised): 10 to 14 s each on 4 vCPUs (AMD EPYC).", "PBEsol+U search for the lowest filling of the orbitals (12 atoms, 12 k-points, spin-polarised, light settings): 2.5 min on 4 vCPUs (AMD EPYC).", "Together these used 1.7 vCPU-hours."]}}